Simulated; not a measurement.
{"material": "amorphous Al₀.₅Si₀.₅N₁.₁₇ on monolayer MoTe₂", "family": "amorphous insulators on monolayer channels", "design": {"channel": "MoTe2", "host": "Al", "guest": "Si", "share": 0.5, "nitrogen": 1}, "what": "one periodic stack of amorphous Al₀.₅Si₀.₅N₁.₁₇ and monolayer MoTe₂, with two interfaces", "formula": "Al43Mo12H8N103Si43Te24", "method": "A stack is periodic, with one perfect trigonal prismatic sheet of 12 formula units between the two faces of a film of the insulator. The film was melted and quenched alone by the learned potential PET-MAD, with every mass set to 25 u, and four hydrogens on each face, which extra anions balance (two H₂O in an oxide). Restraints kept it within 21 Å, the anions apart, and each hydrogen on an anion near its face. That potential, with D3's dispersion, laid the sheet on the film and set the stack's height. Then r²SCAN+rVV10 relaxed its atoms for up to about eight steps at Γ, and r²SCAN at one other k-point lined up the sheet and the film's middle by the potentials at their atoms. The insulator's edges are medians over 5 cells of the glass alone, which PET-MAD quenched and r²SCAN relaxed. They are from PBE0 with 1/ε∞ of exact exchange, in one snapshot of PET-MAD's zero-point and 300 K vibrations. The sheet is cut from the 2H crystal, as r²SCAN+rVV10 relaxes that. Its edges are the free sheet's in HSE06, each moved as spin–orbit coupling moves r²SCAN's. The code is our DFT code, but for the crystal, the spin–orbit shifts and the glass's ε∞, which are VASP's. VASP is version 6.6.1, in our patched build r9 for the channel, and its unpatched build for the permittivity. Stacks and cells of the glass are tested by their structures, with limits of our own, and those that fail are left out of the means. A stack fails if its film flew apart in the melt, if its film is polarised, if it holds a molecule of N₂, or if it partly crystallised. A cell of the glass fails for either of the last two reasons, and also counts as partly crystallised if neighbouring cations' bond-order vectors q₆ overlap by over 0.5 on average. One with a bond between two anions is also run in r²SCAN on 2×2×2 k-points, and fails unless it has a gap of at least 0.5 eV there. Any that fail several tests are counted under only one. The method's own check against measurements was made without these tests. A film counts as polarised if its ions' formal charges, such as −2 for O, add up to a dipole of over 15 e Å, or if its potential varies by over 1 eV with depth. That potential is r²SCAN's at the atoms, less the bulk glass's, averaged over each of six layers 3 Å deep, and without the part that the two surfaces share in the median of this design's films.", "check_against_measurements": {"summary": "This method failed its check, against 20 barriers for holes by photoemission on MoS₂ and WS₂ of one or more layers. A change of insulator was 1.31 eV off (root mean square), where 0.5 was allowed and predicting no change gives 1.28. The values were 1.0 eV off, and the worst, one each of TiO₂ and ZnO, 2.5 eV. Three changes of channel on silica were 0.95 eV off, against 0.57. Six conduction edges by internal photoemission were from 0.4 eV too low to 1.4 eV too high. These figures are from before hydrogen was tethered to the anions in the melt. The channel's gap, which the barrier for electrons subtracts, is unchecked, as are the density, the permittivity and the bonds.", "properties": {}}, "caveats": ["A stack has a gap if r²SCAN gives it over 0.3 eV at its one k-point. The others are averaged in, and the mean is unsound if they are the majority.", "By our own rule, a cell is partly crystallised if its cations' strongest Bragg peak is over half a perfect crystal's. Glassy ones have 0.15 to 0.4 of it, and some lie between.", "The hybrid's gaps of these glasses can miss those of real films by about 2 eV either way. Silica's is 9.9 eV against a measured 8.9 (Afanas'ev and Stesmans, 2000).", "The quick quench leaves defects in some films, such as molecules of water, or silicon with under four anions."], "caution": "Some of these results are doubtful; see the notes after them.", "this_stack": {"electron_barrier_ev": 2.153, "hole_barrier_ev": 0.737, "r2scan_gap_at_one_k_point_ev": 0.179}, "mean_of_all_stacks": {"electron_barrier_ev": 1.534, "hole_barrier_ev": 1.356, "percent_with_a_gap": 75.0}, "stacks_in_the_mean": "8 of 16", "partly_crystallised": false, "strongest_bragg_peak_of_the_cations": 0.171, "closest_pair_across_without_hydrogen": {"atoms": "Te–Al", "angstrom": 2.85}, "hydrogens_on_no_anion": 0, "oxygens_with_two_or_more_hydrogens": 0, "silicons_with_under_four_anions": 4, "quench_ps": 13.8, "structure_from_learned_potential": {"lattice_angstrom": [[12.271, 0.0, 0.0], [-6.135, 10.627, 0.0], [0.0, 0.0, 26.759]], "sites_fractional": [["Mo", 0.1579, 0.6339, 0.0555], ["Te", 0.8276, 0.3021, 0.9867], ["Te", 0.8224, 0.3018, 0.1195], ["Mo", 0.3239, 0.966, 0.0543], ["Te", 0.9934, 0.6353, 0.9872], ["Te", 0.99, 0.6336, 0.122], ["Mo", 0.156, 0.1334, 0.0559], ["Te", 0.8253, 0.8009, 0.9875], ["Te", 0.8249, 0.8015, 0.1215], ["Mo", 0.3233, 0.4681, 0.057], ["Te", 0.9925, 0.1354, 0.9873], ["Te", 0.9904, 0.1337, 0.1224], ["Mo", 0.4915, 0.8011, 0.0551], ["Te", 0.1598, 0.4688, 0.988], ["Te", 0.156, 0.4672, 0.1238], ["Mo", 0.4896, 0.2997, 0.0545], ["Te", 0.1577, 0.9683, 0.9878], ["Te", 0.1576, 0.9663, 0.1219], ["Mo", 0.6583, 0.6336, 0.055], ["Te", 0.3192, 0.3011, 0.9899], ["Te", 0.3246, 0.3001, 0.123], ["Mo", 0.8256, 0.9686, 0.054], ["Te", 0.4895, 0.6319, 0.9891], ["Te", 0.4933, 0.6359, 0.1226], ["Mo", 0.6591, 0.1337, 0.0527], ["Te", 0.324, 0.7988, 0.9876], ["Te", 0.3253, 0.8017, 0.1225], ["Mo", 0.825, 0.4689, 0.054], ["Te", 0.4895, 0.1318, 0.9868], ["Te", 0.4939, 0.1333, 0.1193], ["Mo", 0.9916, 0.8007, 0.0547], ["Te", 0.6566, 0.464, 0.9883], ["Te", 0.6575, 0.4665, 0.1219], ["Mo", 0.9924, 0.3012, 0.0551], ["Te", 0.6567, 0.9647, 0.9865], ["Te", 0.6601, 0.969, 0.1209], ["N", 0.1666, 0.9146, 0.6634], ["N", 0.9129, 0.6898, 0.5013], ["N", 0.4839, 0.4774, 0.403], ["N", 0.2889, 0.5803, 0.534], ["N", 0.3257, 0.6089, 0.3035], ["Si", 0.3394, 0.0892, 0.444], ["N", 0.8985, 0.6735, 0.3941], ["N", 0.0523, 0.3884, 0.4843], ["Si", 0.5112, 0.9427, 0.7135], ["Al", 0.8215, 0.51, 0.3674], ["Si", 0.3975, 0.2236, 0.2871], ["N", 0.3796, 0.6149, 0.7672], ["Al", 0.7481, 0.0681, 0.5395], ["Al", 0.2922, 0.6682, 0.7223], ["N", 0.6482, 0.752, 0.7893], ["Si", 0.1732, 0.2386, 0.341], ["Al", 0.266, 0.9103, 0.6111], ["Si", 0.0412, 0.203, 0.5922], ["N", 0.0785, 0.4891, 0.3819], ["Al", 0.3488, 0.4509, 0.7696], ["N", 0.4387, 0.8321, 0.5077], ["Al", 0.1643, 0.0252, 0.348], ["N", 0.8555, 0.1846, 0.2193], ["Si", 0.5751, 0.0642, 0.8017], ["N", 0.5363, 0.5646, 0.6876], ["Si", 0.0856, 0.3538, 0.8065], ["N", 0.5979, 0.0338, 0.5643], ["N", 0.7841, 0.093, 0.317], ["Si", 0.0055, 0.7898, 0.6647], ["Al", 0.5322, 0.5213, 0.4781], ["N", 0.3615, 0.4506, 0.5944], ["N", 0.5782, 0.8371, 0.7103], ["Si", 0.0811, 0.6326, 0.6087], ["N", 0.0581, 0.252, 0.3093], ["N", 0.3337, 0.0955, 0.7411], ["N", 0.6488, 0.2329, 0.638], ["Al", 0.5465, 0.4902, 0.3345], ["N", 0.2629, 0.7423, 0.3708], ["N", 0.8686, 0.4291, 0.7388], ["N", 0.9876, 0.701, 0.6129], ["N", 0.492, 0.4517, 0.8057], ["N", 0.7494, 0.9685, 0.4072], ["Si", 0.0247, 0.4782, 0.7187], ["Al", 0.8336, 0.357, 0.8042], ["N", 0.2504, 0.4266, 0.8304], ["Si", 0.7375, 0.2197, 0.2246], ["N", 0.2096, 0.1057, 0.4578], ["N", 0.3245, 0.6054, 0.6657], ["N", 0.4105, 0.0499, 0.4929], ["Al", 0.8513, 0.6555, 0.5691], ["Si", 0.9165, 0.7544, 0.4472], ["Al", 0.3758, 0.3067, 0.6059], ["N", 0.5993, 0.2666, 0.5429], ["N", 0.254, 0.1736, 0.3128], ["N", 0.6227, 0.0936, 0.3786], ["Si", 0.4398, 0.1516, 0.5439], ["Si", 0.6185, 0.881, 0.6448], ["N", 0.3345, 0.8782, 0.2874], ["Al", 0.1281, 0.1476, 0.7816], ["Al", 0.9281, 0.1281, 0.3581], ["Al", 0.1214, 0.0533, 0.658], ["Al", 0.9127, 0.3717, 0.537], ["N", 0.774, 0.9753, 0.8622], ["N", 0.0278, 0.4445, 0.2726], ["Al", 0.6362, 0.3407, 0.3008], ["Si", 0.3435, 0.6057, 0.8334], ["Al", 0.333, 0.8462, 0.8055], ["N", 0.5162, 0.8264, 0.323], ["Si", 0.5552, 0.3817, 0.4152], ["N", 0.005, 0.4246, 0.8318], ["N", 0.2535, 0.6794, 0.8404], ["N", 0.5427, 0.3896, 0.6193], ["Si", 0.3365, 0.4597, 0.4178], ["Al", 0.431, 0.6934, 0.481], ["N", 0.2378, 0.7539, 0.598], ["N", 0.9898, 0.6445, 0.8234], ["Si", 0.6562, 0.3567, 0.6002], ["Si", 0.0663, 0.7289, 0.7697], ["Si", 0.1467, 0.5434, 0.5089], ["N", 0.8468, 0.411, 0.477], ["Al", 0.8283, 0.9501, 0.4651], ["Si", 0.7677, 0.2082, 0.3507], ["N", 0.9423, 0.8997, 0.4434], ["N", 0.2405, 0.1368, 0.8274], ["N", 0.9712, 0.7015, 0.7195], ["N", 0.8666, 0.2202, 0.401], ["N", 0.0873, 0.8602, 0.3289], ["N", 0.7509, 0.1743, 0.8208], ["N", 0.5369, 0.963, 0.6521], ["Al", 0.6289, 0.2455, 0.7038], ["Si", 0.2939, 0.4417, 0.5401], ["Al", 0.6147, 0.4156, 0.8796], ["Al", 0.8883, 0.9858, 0.7019], ["N", 0.6008, 0.6493, 0.3092], ["N", 0.4512, 0.3188, 0.893], ["N", 0.774, 0.8961, 0.2531], ["N", 0.7062, 0.5946, 0.8709], ["N", 0.0961, 0.304, 0.6397], ["N", 0.5435, 0.758, 0.5999], ["N", 0.5354, 0.3337, 0.7231], ["N", 0.7506, 0.9237, 0.5256], ["Si", 0.8325, 0.5503, 0.719], ["Al", 0.6078, 0.8358, 0.8518], ["Si", 0.8966, 0.4518, 0.2847], ["N", 0.6121, 0.0725, 0.2343], ["Al", 0.265, 0.9347, 0.7191], ["N", 0.0123, 0.1918, 0.8157], ["N", 0.346, 0.4106, 0.4824], ["Al", 0.5856, 0.6178, 0.8334], ["N", 0.4076, 0.0575, 0.5976], ["N", 0.0381, 0.5368, 0.5534], ["Si", 0.0595, 0.0547, 0.4381], ["Al", 0.4627, 0.0416, 0.263], ["Al", 0.3437, 0.3092, 0.8441], ["Al", 0.6484, 0.9553, 0.3536], ["Si", 0.303, 0.0508, 0.8024], ["N", 0.7779, 0.9557, 0.6437], ["N", 0.6707, 0.0892, 0.4811], ["N", 0.9134, 0.2131, 0.553], ["N", 0.7761, 0.4754, 0.563], ["N", 0.5854, 0.0958, 0.7389], ["N", 0.063, 0.5271, 0.6571], ["N", 0.483, 0.6697, 0.8669], ["Si", 0.6003, 0.4732, 0.6719], ["N", 0.126, 0.6197, 0.755], ["N", 0.2711, 0.2951, 0.7444], ["N", 0.8033, 0.3557, 0.3376], ["N", 0.7563, 0.3561, 0.2465], ["Al", 0.7449, 0.0309, 0.2517], ["Al", 0.1449, 0.448, 0.3279], ["N", 0.1333, 0.6344, 0.4646], ["N", 0.2857, 0.2005, 0.6572], ["N", 0.153, 0.2803, 0.5404], ["N", 0.8096, 0.0104, 0.7578], ["Al", 0.8179, 0.581, 0.825], ["Si", 0.5196, 0.9927, 0.5072], ["Si", 0.4844, 0.6788, 0.3086], ["N", 0.5021, 0.3761, 0.2822], ["N", 0.9019, 0.5861, 0.3063], ["Al", 0.9878, 0.2868, 0.2576], ["N", 0.7492, 0.5033, 0.6669], ["N", 0.0143, 0.0542, 0.602], ["Al", 0.2602, 0.2346, 0.5029], ["Si", 0.7047, 0.3953, 0.5075], ["Si", 0.0236, 0.2446, 0.5029], ["N", 0.2372, 0.3769, 0.3709], ["N", 0.5637, 0.9176, 0.8048], ["N", 0.364, 0.1159, 0.2325], ["N", 0.3031, 0.0065, 0.3871], ["N", 0.6507, 0.4344, 0.3626], ["N", 0.1919, 0.8759, 0.7849], ["N", 0.0554, 0.0971, 0.7171], ["Al", 0.764, 0.7699, 0.2933], ["Si", 0.3514, 0.7594, 0.3204], ["N", 0.5002, 0.1692, 0.3091], ["N", 0.5644, 0.67, 0.5034], ["Si", 0.0944, 0.5842, 0.822], ["Si", 0.6598, 0.7744, 0.5491], ["Al", 0.3756, 0.7487, 0.5698], ["Al", 0.5348, 0.6723, 0.7338], ["Si", 0.7268, 0.0914, 0.4265], ["Si", 0.8699, 0.906, 0.6118], ["Si", 0.2008, 0.6156, 0.4106], ["N", 0.4663, 0.2248, 0.4185], ["Al", 0.975, 0.5874, 0.4921], ["N", 0.7817, 0.7617, 0.5792], ["N", 0.3317, 0.5969, 0.4272], ["Al", 0.9606, 0.384, 0.4272], ["Si", 0.8505, 0.0888, 0.8141], ["N", 0.085, 0.3805, 0.7401], ["Al", 0.4492, 0.5899, 0.6344], ["N", 0.6984, 0.3892, 0.8269], ["Al", 0.4838, 0.121, 0.3739], ["Si", 0.6062, 0.4253, 0.7769], ["Al", 0.1256, 0.2698, 0.7029], ["Al", 0.2261, 0.8585, 0.3528], ["N", 0.3579, 0.8479, 0.7317], ["Si", 0.6654, 0.8872, 0.7649], ["N", 0.7399, 0.5646, 0.7642], ["Si", 0.5538, 0.0818, 0.6139], ["N", 0.9312, 0.8747, 0.6655], ["N", 0.3517, 0.2181, 0.5483], ["N", 0.4226, 0.0215, 0.825], ["Si", 0.9389, 0.7325, 0.3303], ["N", 0.0642, 0.094, 0.3742], ["Al", 0.1795, 0.475, 0.6436], ["N", 0.6312, 0.4509, 0.4699], ["Si", 0.3545, 0.2294, 0.7138], ["N", 0.9801, 0.118, 0.4677], ["H", 0.2611, 0.8399, 0.2627], ["H", 0.2709, 0.0616, 0.2245], ["H", 0.4046, 0.1654, 0.2007], ["H", 0.8532, 0.9261, 0.2318], ["H", 0.4238, 0.2362, 0.9108], ["H", 0.8364, 0.9704, 0.8857], ["H", 0.7401, 0.652, 0.9012], ["H", 0.7524, 0.1806, 0.8591]]}, "structure_after_r2scan": {"lattice_angstrom": [[12.271, 0.0, 0.0], [-6.135, 10.627, 0.0], [0.0, 0.0, 26.759]], "sites_fractional": [["Mo", 0.1002, 0.5469, 0.0548], ["Te", 0.7843, 0.2305, 0.9921], ["Te", 0.7759, 0.228, 0.1137], ["Mo", 0.28, 0.9076, 0.0526], ["Te", 0.9502, 0.5634, 0.9847], ["Te", 0.9498, 0.5624, 0.1258], ["Mo", 0.098, 0.045, 0.0554], ["Te", 0.784, 0.7322, 0.995], ["Te", 0.7822, 0.7303, 0.1172], ["Mo", 0.2814, 0.4094, 0.0553], ["Te", 0.9494, 0.0637, 0.9854], ["Te", 0.9476, 0.0619, 0.1254], ["Mo", 0.4619, 0.7268, 0.0537], ["Te", 0.1153, 0.3946, 0.985], ["Te", 0.115, 0.3954, 0.1253], ["Mo", 0.4611, 0.2275, 0.0529], ["Te", 0.112, 0.8942, 0.9842], ["Te", 0.1171, 0.8947, 0.1247], ["Mo", 0.6009, 0.549, 0.0546], ["Te", 0.2753, 0.2256, 0.9937], ["Te", 0.2809, 0.2276, 0.1161], ["Mo", 0.7815, 0.9123, 0.0548], ["Te", 0.4467, 0.5587, 0.9844], ["Te", 0.4492, 0.563, 0.1248], ["Mo", 0.5991, 0.0465, 0.0519], ["Te", 0.2806, 0.7259, 0.9913], ["Te", 0.2817, 0.7283, 0.1157], ["Mo", 0.785, 0.4125, 0.0552], ["Te", 0.446, 0.0608, 0.9824], ["Te", 0.4477, 0.0584, 0.1208], ["Mo", 0.9641, 0.7282, 0.0554], ["Te", 0.6215, 0.3977, 0.9866], ["Te", 0.6135, 0.3945, 0.1239], ["Mo", 0.9632, 0.229, 0.0555], ["Te", 0.6138, 0.8922, 0.9836], ["Te", 0.6125, 0.8954, 0.1235], ["N", 0.1702, 0.925, 0.6641], ["N", 0.9221, 0.7025, 0.4997], ["N", 0.5005, 0.4958, 0.4043], ["N", 0.3, 0.5962, 0.5344], ["N", 0.3374, 0.624, 0.3031], ["Si", 0.3489, 0.1043, 0.4423], ["N", 0.9114, 0.6886, 0.3921], ["N", 0.0645, 0.4018, 0.4844], ["Si", 0.5138, 0.9527, 0.7111], ["Al", 0.836, 0.5252, 0.3652], ["Si", 0.4129, 0.2415, 0.2865], ["N", 0.3815, 0.6247, 0.7678], ["Al", 0.7611, 0.0863, 0.5381], ["Al", 0.2959, 0.679, 0.7222], ["N", 0.6495, 0.762, 0.7906], ["Si", 0.1901, 0.2574, 0.341], ["Al", 0.2695, 0.9198, 0.612], ["Si", 0.0519, 0.2155, 0.5923], ["N", 0.0927, 0.5037, 0.3819], ["Al", 0.3497, 0.4606, 0.7699], ["N", 0.4564, 0.8524, 0.5133], ["Al", 0.1769, 0.0415, 0.3467], ["N", 0.8726, 0.2004, 0.2183], ["Si", 0.5757, 0.0721, 0.8025], ["N", 0.541, 0.5776, 0.6892], ["Si", 0.0882, 0.3644, 0.8073], ["N", 0.617, 0.084, 0.5618], ["N", 0.7995, 0.107, 0.3166], ["Si", 0.0092, 0.8, 0.6647], ["Al", 0.5441, 0.5362, 0.4782], ["N", 0.3698, 0.4636, 0.5951], ["N", 0.5818, 0.8498, 0.7106], ["Si", 0.0864, 0.6438, 0.6089], ["N", 0.0758, 0.2718, 0.3086], ["N", 0.3361, 0.1065, 0.7417], ["N", 0.6564, 0.25, 0.6422], ["Al", 0.5622, 0.5055, 0.3349], ["N", 0.2747, 0.7583, 0.3703], ["N", 0.8713, 0.4382, 0.7391], ["N", 0.9926, 0.7121, 0.6126], ["N", 0.4932, 0.4622, 0.8063], ["N", 0.7513, 0.9759, 0.4089], ["Si", 0.0281, 0.4881, 0.7191], ["Al", 0.8357, 0.3671, 0.8046], ["N", 0.2526, 0.4364, 0.8311], ["Si", 0.7531, 0.2345, 0.22], ["N", 0.2196, 0.1207, 0.4576], ["N", 0.3299, 0.6198, 0.6648], ["N", 0.4169, 0.062, 0.4922], ["Al", 0.8609, 0.6739, 0.5671], ["Si", 0.9271, 0.7678, 0.4453], ["Al", 0.3822, 0.3185, 0.6064], ["N", 0.609, 0.2704, 0.5455], ["N", 0.2697, 0.1914, 0.3128], ["N", 0.6348, 0.1079, 0.3773], ["Si", 0.4447, 0.1595, 0.5442], ["Si", 0.6275, 0.8926, 0.6457], ["N", 0.3472, 0.8939, 0.2867], ["Al", 0.1291, 0.1572, 0.7818], ["Al", 0.9466, 0.1496, 0.3554], ["Al", 0.126, 0.0642, 0.6588], ["Al", 0.9317, 0.3821, 0.5344], ["N", 0.7757, 0.9861, 0.8631], ["N", 0.0431, 0.4617, 0.2718], ["Al", 0.6524, 0.3557, 0.2996], ["Si", 0.3457, 0.6158, 0.834], ["Al", 0.3378, 0.8568, 0.8056], ["N", 0.5281, 0.8404, 0.3226], ["Si", 0.5688, 0.3961, 0.4157], ["N", 0.0072, 0.4354, 0.8319], ["N", 0.2561, 0.6898, 0.8404], ["N", 0.5467, 0.4006, 0.6219], ["Si", 0.3524, 0.4794, 0.4178], ["Al", 0.4424, 0.7102, 0.4832], ["N", 0.2428, 0.7652, 0.5985], ["N", 0.9909, 0.654, 0.823], ["Si", 0.6779, 0.3892, 0.6113], ["Si", 0.0679, 0.7379, 0.7692], ["Si", 0.1585, 0.5592, 0.5089], ["N", 0.8552, 0.4217, 0.4798], ["Al", 0.8349, 0.9614, 0.465], ["Si", 0.7791, 0.2215, 0.349], ["N", 0.9511, 0.9128, 0.4431], ["N", 0.241, 0.147, 0.8278], ["N", 0.9729, 0.7085, 0.7187], ["N", 0.8774, 0.2337, 0.4001], ["N", 0.0993, 0.8764, 0.3277], ["N", 0.7511, 0.1838, 0.8215], ["N", 0.5473, 0.9779, 0.6493], ["Al", 0.626, 0.2521, 0.7074], ["Si", 0.3055, 0.4571, 0.5404], ["Al", 0.612, 0.4216, 0.8809], ["Al", 0.891, 0.9968, 0.7032], ["N", 0.6122, 0.6629, 0.3092], ["N", 0.4469, 0.3335, 0.8951], ["N", 0.7847, 0.9095, 0.252], ["N", 0.7068, 0.6009, 0.8722], ["N", 0.1039, 0.3172, 0.6396], ["N", 0.5518, 0.7705, 0.6008], ["N", 0.5365, 0.3444, 0.7244], ["N", 0.7579, 0.9393, 0.5266], ["Si", 0.8353, 0.5572, 0.7188], ["Al", 0.6094, 0.8458, 0.8538], ["Si", 0.9096, 0.4664, 0.2821], ["N", 0.6283, 0.0885, 0.2334], ["Al", 0.2679, 0.9454, 0.7198], ["N", 0.0141, 0.2025, 0.8158], ["N", 0.358, 0.4276, 0.4825], ["Al", 0.587, 0.6266, 0.835], ["N", 0.4115, 0.0667, 0.5979], ["N", 0.0463, 0.5483, 0.5534], ["Si", 0.0685, 0.0683, 0.4374], ["Al", 0.4785, 0.0579, 0.2618], ["Al", 0.341, 0.3203, 0.8451], ["Al", 0.6618, 0.9692, 0.3528], ["Si", 0.3033, 0.0606, 0.8031], ["N", 0.7856, 0.9689, 0.6444], ["N", 0.6794, 0.1025, 0.4799], ["N", 0.9258, 0.2264, 0.5526], ["N", 0.7747, 0.4917, 0.5645], ["N", 0.587, 0.1024, 0.7394], ["N", 0.0671, 0.5376, 0.6575], ["N", 0.485, 0.6794, 0.8678], ["Si", 0.5985, 0.4813, 0.6754], ["N", 0.1288, 0.6299, 0.7553], ["N", 0.2718, 0.3053, 0.7443], ["N", 0.8148, 0.3689, 0.3347], ["N", 0.7712, 0.3705, 0.2432], ["Al", 0.7607, 0.0477, 0.2509], ["Al", 0.1587, 0.4664, 0.3264], ["N", 0.144, 0.6492, 0.4646], ["N", 0.2911, 0.2088, 0.6565], ["N", 0.1656, 0.2935, 0.5405], ["N", 0.8112, 0.0203, 0.759], ["Al", 0.8185, 0.5899, 0.8251], ["Si", 0.528, 0.0112, 0.5053], ["Si", 0.4958, 0.6924, 0.3091], ["N", 0.519, 0.3939, 0.282], ["N", 0.9143, 0.6005, 0.3042], ["Al", 0.0036, 0.3044, 0.2563], ["N", 0.748, 0.506, 0.6667], ["N", 0.023, 0.0663, 0.6021], ["Al", 0.2744, 0.2525, 0.5012], ["Si", 0.7167, 0.4075, 0.5095], ["Si", 0.0368, 0.257, 0.5026], ["N", 0.2535, 0.3947, 0.3714], ["N", 0.5632, 0.9255, 0.8062], ["N", 0.3812, 0.1367, 0.2311], ["N", 0.3145, 0.0223, 0.3855], ["N", 0.6647, 0.4477, 0.3633], ["N", 0.194, 0.8853, 0.7847], ["N", 0.0579, 0.1079, 0.7173], ["Al", 0.7743, 0.7835, 0.2918], ["Si", 0.3637, 0.775, 0.3198], ["N", 0.5142, 0.1853, 0.3081], ["N", 0.5754, 0.6849, 0.5038], ["Si", 0.0968, 0.595, 0.822], ["Si", 0.6685, 0.7888, 0.5497], ["Al", 0.3825, 0.7599, 0.5732], ["Al", 0.5376, 0.6833, 0.7355], ["Si", 0.7365, 0.1038, 0.4254], ["Si", 0.8788, 0.9203, 0.6125], ["Si", 0.2137, 0.6322, 0.4104], ["N", 0.4769, 0.2393, 0.4175], ["Al", 0.9851, 0.6006, 0.4918], ["N", 0.7913, 0.7779, 0.579], ["N", 0.3461, 0.6164, 0.4279], ["Al", 0.9743, 0.3968, 0.4261], ["Si", 0.8524, 0.0996, 0.815], ["N", 0.0878, 0.3908, 0.7407], ["Al", 0.456, 0.6023, 0.6353], ["N", 0.6965, 0.3974, 0.827], ["Al", 0.4958, 0.1361, 0.3726], ["Si", 0.6071, 0.4347, 0.7785], ["Al", 0.1263, 0.2804, 0.7034], ["Al", 0.2381, 0.8742, 0.351], ["N", 0.3609, 0.8587, 0.7303], ["Si", 0.6666, 0.8975, 0.7663], ["N", 0.7415, 0.5718, 0.7633], ["Si", 0.5603, 0.1037, 0.6164], ["N", 0.9344, 0.8843, 0.6666], ["N", 0.3703, 0.2396, 0.5466], ["N", 0.4244, 0.032, 0.8253], ["Si", 0.9505, 0.7481, 0.3277], ["N", 0.077, 0.111, 0.3736], ["Al", 0.1856, 0.4877, 0.6433], ["N", 0.6372, 0.4575, 0.4727], ["Si", 0.3542, 0.2388, 0.714], ["N", 0.9887, 0.13, 0.4676], ["H", 0.2759, 0.8559, 0.2611], ["H", 0.2888, 0.0846, 0.2214], ["H", 0.425, 0.1898, 0.2005], ["H", 0.8682, 0.9425, 0.2331], ["H", 0.4164, 0.252, 0.9143], ["H", 0.838, 0.9801, 0.8863], ["H", 0.7414, 0.6596, 0.9022], ["H", 0.7522, 0.1902, 0.8598]]}, "definitions": "The barrier for holes is the channel's valence edge less the insulator's, and that for electrons is the insulator's conduction edge less the channel's. By our own rule, the glass's valence edge passes over one filled level for every 20 anions, which in oxides usually puts it 0.2 to 0.7 eV under the highest, and with nitrogen can put it further. Its conduction edge passes over up to as many empty levels that are spread over fewer than ten atoms.", "notes_on_the_results": {"caveats": ["The barriers rest on the dipoles of the film's faces, which the potential and the assumed amount of hydrogen set, and the standard errors leave that out. The potential feels no long-range field, and nothing keeps a film unpolarised. So a stack's barriers are for the film's middle, between faces whose own can differ by up to 1 eV in the stacks that count. An insulator that is grown on a sheet may meet it quite differently, and its screening of the sheet's gap isn't included."]}, "run_times": ["r²SCAN and HSE06 on the channel in our DFT code, 2 runs (3 to 12 atoms): 17 to 235 s each on 16 vCPUs (AMD EPYC, Intel Xeon).", "melt, quench and vibrations of the glass with PET-MAD, 6 runs (130 atoms): 1,259 to 3,785 s each on 4 vCPUs (AMD EPYC, Intel Xeon).", "r²SCAN relaxation of the glass in our DFT code, 5 runs (130 atoms): 117 to 394 s each on 16 vCPUs (AMD EPYC, Intel Xeon).", "levels of the glass in our DFT code, once with HSE06 and twice with dielectric-dependent PBE0, 5 runs (130 atoms): 137 to 277 s each on 16 vCPUs (AMD EPYC, Intel Xeon).", "r²SCAN relaxation of the glass in our DFT code, with no result: 255 s on 16 vCPUs (Intel Xeon).", "melt and quench of the film with PET-MAD, 16 runs (197 atoms): 2,802 to 4,890 s each on 4 vCPUs (AMD EPYC).", "relaxation of the sheet on the film with PET-MAD and D3, 16 runs (233 atoms): 451 to 1,094 s each on 4 vCPUs (AMD EPYC).", "r²SCAN+rVV10 relaxation of the stack in our DFT code, 16 runs (233 atoms): 116 to 344 s each on 16 vCPUs (AMD EPYC, Intel Xeon)."]}